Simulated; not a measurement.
{"formula": "LiYb2Cl5", "space_group": "C2/c", "property": "infrared spectrum", "method": {"name": "r²SCAN, from the harmonic vibrations at Γ and the Born charges", "program": "dft", "known_error": "In our tests of r²SCAN on 200 measured infrared and Raman lines of 41 crystals, half of the frequencies were within 1.6% and nine in ten within 7%, soft ones worst, but no intensity was compared with a measurement."}, "notes": ["By symmetry, the optical modes are 10Ag + 11Bg, seen in Raman spectra alone; and 12Au + 12Bu, seen in infrared spectra alone.", "Only a few kinds of bond are examined in naming a mode's motion, so it may also stretch others.", "The lines are at their harmonic, transverse frequencies. Stability away from Γ wasn't calculated. Intensities are areas, averaged over directions and for a mole of the formula as it's written. A relative one has the largest as 100, and is null where symmetry forbids the line. Brackets give the direction of the field that is absorbed. Only the main shares of the kinetic energy are given.", "The values leave out spin–orbit coupling.", "The remaining notes are on the crystal's structure and ground state.", "r²SCAN binds trivalent Yb too weakly, by about 0.6 eV for each Yb atom beyond its usual error, and divalent YbCl₂ by 0.4, in our tests against measurement.", "r²SCAN puts ytterbium's filled 4f states too high, so the real gap may be much wider than r²SCAN's.", "With spin–orbit coupling a gap in r²SCAN is usually too narrow, so it needn't be nearer the real one than the gap without."], "values": {"infrared_active_lines": 24, "strongest_line_cm-1": 197, "its_intensity_km_per_mol": 183, "total_intensity_km_per_mol": 1439, "highest_polar_longitudinal_frequency_cm-1": 340, "lines": [{"frequency_cm-1": 48, "symmetry": "Au (∥ b)", "relative_intensity": 0, "raman_active": false, "kinetic_energy": "Yb 88%"}, {"frequency_cm-1": 48, "symmetry": "Bg", "relative_intensity": null, "raman_active": true, "kinetic_energy": "Yb 93%"}, {"frequency_cm-1": 54, "symmetry": "Bu (⊥ b)", "relative_intensity": 28, "raman_active": false, "kinetic_energy": "Yb 68%, Cl 31%"}, {"frequency_cm-1": 60, "symmetry": "Bg", "relative_intensity": null, "raman_active": true, "kinetic_energy": "Yb 93%"}, {"frequency_cm-1": 63, "symmetry": "Ag", "relative_intensity": null, "raman_active": true, "kinetic_energy": "Yb 95%"}, {"frequency_cm-1": 77, "symmetry": "Ag", "relative_intensity": null, "raman_active": true, "kinetic_energy": "Yb 89%"}, {"frequency_cm-1": 78, "symmetry": "Bg", "relative_intensity": null, "raman_active": true, "kinetic_energy": "Yb 83%, Cl 17%"}, {"frequency_cm-1": 78, "symmetry": "Au (∥ b)", "relative_intensity": 12, "raman_active": false, "kinetic_energy": "Cl 51%, Yb 48%"}, {"frequency_cm-1": 81, "symmetry": "Bu (⊥ b)", "relative_intensity": 73, "raman_active": false, "kinetic_energy": "Cl 50%, Yb 49%"}, {"frequency_cm-1": 86, "symmetry": "Ag", "relative_intensity": null, "raman_active": true, "kinetic_energy": "Yb 90%"}, {"frequency_cm-1": 91, "symmetry": "Au (∥ b)", "relative_intensity": 34, "raman_active": false, "kinetic_energy": "Cl 49%, Yb 47%"}, {"frequency_cm-1": 107, "symmetry": "Bu (⊥ b)", "relative_intensity": 10, "raman_active": false, "kinetic_energy": "Cl 91%"}, {"frequency_cm-1": 119, "symmetry": "Bg", "relative_intensity": null, "raman_active": true, "kinetic_energy": "Cl 89%"}, {"frequency_cm-1": 119, "symmetry": "Ag", "relative_intensity": null, "raman_active": true, "kinetic_energy": "Cl 99%"}, {"frequency_cm-1": 124, "symmetry": "Au (∥ b)", "relative_intensity": 10, "raman_active": false, "kinetic_energy": "Cl 72%, Yb 26%"}, {"frequency_cm-1": 128, "symmetry": "Bu (⊥ b)", "relative_intensity": 51, "raman_active": false, "kinetic_energy": "Cl 71%, Yb 27%"}, {"frequency_cm-1": 131, "symmetry": "Bg", "relative_intensity": null, "raman_active": true, "kinetic_energy": "Cl 99%"}, {"frequency_cm-1": 133, "symmetry": "Ag", "relative_intensity": null, "raman_active": true, "kinetic_energy": "Cl 86%"}, {"frequency_cm-1": 139, "symmetry": "Au (∥ b)", "relative_intensity": 26, "raman_active": false, "kinetic_energy": "Cl 88%"}, {"frequency_cm-1": 140, "symmetry": "Bg", "relative_intensity": null, "raman_active": true, "kinetic_energy": "Cl 90%"}, {"frequency_cm-1": 144, "symmetry": "Ag", "relative_intensity": null, "raman_active": true, "kinetic_energy": "Cl 100%"}, {"frequency_cm-1": 150, "symmetry": "Au (∥ b)", "relative_intensity": 0, "raman_active": false, "kinetic_energy": "Cl 95%"}, {"frequency_cm-1": 155, "symmetry": "Ag", "relative_intensity": null, "raman_active": true, "kinetic_energy": "Cl 98%"}, {"frequency_cm-1": 157, "symmetry": "Bu (⊥ b)", "relative_intensity": 42, "raman_active": false, "kinetic_energy": "Cl 88%"}, {"frequency_cm-1": 164, "symmetry": "Bu (⊥ b)", "relative_intensity": 16, "raman_active": false, "kinetic_energy": "Cl 88%"}, {"frequency_cm-1": 167, "symmetry": "Ag", "relative_intensity": null, "raman_active": true, "kinetic_energy": "Cl 99%"}, {"frequency_cm-1": 173, "symmetry": "Bu (⊥ b)", "relative_intensity": 20, "raman_active": false, "kinetic_energy": "Cl 94%"}, {"frequency_cm-1": 184, "symmetry": "Au (∥ b)", "relative_intensity": 30, "raman_active": false, "kinetic_energy": "Cl 84%"}, {"frequency_cm-1": 187, "symmetry": "Au (∥ b)", "relative_intensity": 6, "raman_active": false, "kinetic_energy": "Li 56%, Cl 42%", "motion": "stretches Li–Cl"}, {"frequency_cm-1": 191, "symmetry": "Bg", "relative_intensity": null, "raman_active": true, "kinetic_energy": "Cl 98%"}, {"frequency_cm-1": 197, "symmetry": "Bu (⊥ b)", "relative_intensity": 100, "raman_active": false, "kinetic_energy": "Li 72%, Cl 27%", "motion": "stretches Li–Cl"}, {"frequency_cm-1": 200, "symmetry": "Bg", "relative_intensity": null, "raman_active": true, "kinetic_energy": "Cl 99%"}, {"frequency_cm-1": 202, "symmetry": "Ag", "relative_intensity": null, "raman_active": true, "kinetic_energy": "Cl 96%"}, {"frequency_cm-1": 204, "symmetry": "Bg", "relative_intensity": null, "raman_active": true, "kinetic_energy": "Cl 97%"}, {"frequency_cm-1": 206, "symmetry": "Au (∥ b)", "relative_intensity": 16, "raman_active": false, "kinetic_energy": "Cl 69%, Li 30%"}, {"frequency_cm-1": 214, "symmetry": "Bu (⊥ b)", "relative_intensity": 78, "raman_active": false, "kinetic_energy": "Cl 86%"}, {"frequency_cm-1": 220, "symmetry": "Bg", "relative_intensity": null, "raman_active": true, "kinetic_energy": "Cl 100%"}, {"frequency_cm-1": 229, "symmetry": "Au (∥ b)", "relative_intensity": 71, "raman_active": false, "kinetic_energy": "Li 57%, Cl 40%", "motion": "stretches Li–Cl"}, {"frequency_cm-1": 231, "symmetry": "Bu (⊥ b)", "relative_intensity": 19, "raman_active": false, "kinetic_energy": "Cl 80%, Li 19%", "motion": "stretches Li–Cl"}, {"frequency_cm-1": 235, "symmetry": "Ag", "relative_intensity": null, "raman_active": true, "kinetic_energy": "Cl 96%"}, {"frequency_cm-1": 241, "symmetry": "Au (∥ b)", "relative_intensity": 5, "raman_active": false, "kinetic_energy": "Cl 62%, Li 37%", "motion": "stretches Li–Cl"}, {"frequency_cm-1": 244, "symmetry": "Bg", "relative_intensity": null, "raman_active": true, "kinetic_energy": "Cl 96%"}, {"frequency_cm-1": 245, "symmetry": "Bu (⊥ b)", "relative_intensity": 55, "raman_active": false, "kinetic_energy": "Li 77%, Cl 20%", "motion": "stretches Li–Cl"}, {"frequency_cm-1": 313, "symmetry": "Bu (⊥ b)", "relative_intensity": 36, "raman_active": false, "kinetic_energy": "Li 94%", "motion": "stretches Li–Cl"}, {"frequency_cm-1": 323, "symmetry": "Au (∥ b)", "relative_intensity": 48, "raman_active": false, "kinetic_energy": "Li 95%", "motion": "stretches Li–Cl"}]}, "structure": {"cell": {"a": 15.224, "b": 6.469, "c": 7.112, "beta": 95.66}, "sites": [["Li", "4c", 0.25, 0.25, 0], ["Yb", "8f", 0.1036, 0.2257, 0.5697], ["Cl", "4e", 0, 0.0681, 0.25], ["Cl", "8f", 0.0915, 0.3812, 0.925], ["Cl", "8f", 0.219, 0.0727, 0.3159]], "relaxed_in": "r²SCAN", "starting_structure": "a calculated one from the Materials Project"}, "ground_state": {"method": "r²SCAN", "program": "dft", "energy_above_hull_meV_per_atom": 6, "magnetic_order": "none"}, "notes_on_the_results": {"notes": ["The Born charges, as means over directions and each element's atoms, are 1.19 for Li, 2.45 for Yb and −1.22 for Cl. A line's dipole needn't follow from the mean Born charges, since their principal values run from −1.57 to −0.89 for Cl."]}, "run_times": {"this_property": ["r²SCAN DFPT Γ-point phonons, permittivity and Born charges with their ground state (16 atoms, 48 k-points, 48-point k-mesh for the field's response in a reduced basis): 15 min on 16 vCPUs (AMD EPYC)."]}}